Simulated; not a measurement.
{"formula": "Dy3CoGaSe7", "space_group": "P6_3", "property": "Bader charges", "method": {"name": "r²SCAN, with Bader's analysis of the density", "program": "our DFT code", "known_error": "In our tests on ten compounds of lanthanides with 4f in the core, our DFT code's charge on the lanthanide was 0.03 to 0.08 e higher than VASP's, and no other element's differed by more."}, "notes": ["Sites are numbered by element in the order of the structure's list, and are given only where an element's atoms differ by 0.05 e or more.", "A Bader charge is not an oxidation state: in a salt it's usually smaller, and in an alloy it also counts how the atoms share the space.", "Our own script averages the atoms' charges, and gives any maximum of the density on a bond between two like atoms of a non-metal or metalloid to those atoms.", "The remaining notes are on the crystal's structure and ground state.", "Dy is calculated as trivalent, with its 4f electrons held in the core, so their moment and levels are left out. Its PAW file is pslibrary's, regenerated with an added f projector that was set by agreement with VASP.", "r²SCAN can choose the wrong magnetic order, or give one to a crystal that really has none."], "caution": "The crystal's structure or ground state is in some doubt; see the notes after the results.", "values": {"mean_charges_e": {"Dy": 1.91, "Co": 0.82, "Ga": 1.09, "Se": -1.09}, "charges_of_unlike_sites_e": {"Se1": -1.08, "Se2": -1.06, "Se3": -1.13}, "mean_basin_volumes_Å3": {"Dy": 16.6, "Co": 11.7, "Ga": 13.2, "Se": 29.2}}, "structure": {"cell": {"a": 10.004, "c": 6.445}, "sites": [["Dy", "6c", 0.1577, 0.3764, 0], ["Co", "2a", 0, 0, 0.331], ["Ga", "2b", "1/3", "2/3", 0.4226], ["Se", "2b", "1/3", "2/3", 0.7919], ["Se", "6c", 0.085, 0.5651, 0.2653], ["Se", "6c", 0.1053, 0.2383, 0.5927]], "relaxed_in": "r²SCAN", "starting_structure": "a calculated one from the Materials Project"}, "ground_state": {"method": "r²SCAN", "program": "our DFT code", "energy_above_hull_meV_per_atom": 42, "magnetic_order_without_4f_moments": "antiferromagnetic"}, "notes_on_the_results": {"notes": ["The remaining notes are on the crystal's structure and ground state.", "In its magnetic order, a distortion shifts atoms by up to 0.06 Å, which is averaged out in the structure that is given.", "Without a U, the gap in r²SCAN of a compound with moments on an open d shell can be several times too narrow."]}, "run_times": {"this_property": ["Our DFT code, r²SCAN single point with Bader charges (48 atoms, 48 k-points, spin-polarised): 15 min on 16 vCPUs (Intel Xeon)."]}}